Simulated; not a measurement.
{"formula": "ScInTeO6", "space_group": "P-31c", "property": "effective masses", "method": {"name": "r²SCAN without spin–orbit coupling or phonons, as the bare bands' conductivity masses, averaged over each edge's carriers at 300 K", "program": "The DFT code and BoltzTraP2 26.3.1", "known_error": "We have no test on bands as narrow as its holes', whose masses depend strongly on the functional, and whose real carriers often hop as small polarons, while in our tests the electrons' masses of 12 semiconductors were 8% off HSE06's."}, "notes": ["A carrier's mass is the harmonic mean over directions.", "The distance to the next band is the least at one k-point, among the states within 0.1 eV of the edge.", "Coordinates of k are in the reciprocal axes of the conventional cell.", "The remaining notes are on the crystal's structure and ground state.", "The gap in r²SCAN is typically 20 to 30% too narrow, by our tests."], "values": {"electron_mass_mₑ": 0.38, "electron_masses_by_direction_mₑ": {"in the ab plane": 0.37, "along c": 0.38}, "electron_density_of_states_mass_mₑ": 0.37, "effective_density_of_conduction_states_at_300_K_per_cm3": 5.6e+18, "conduction_bottom_at": "Γ", "distance_to_the_next_conduction_band_eV": 1.35, "hole_mass_mₑ": 5.5, "hole_masses_by_direction_mₑ": {"in the ab plane": 9.8, "along c": 3.0}, "hole_density_of_states_mass_mₑ": 17, "effective_density_of_valence_states_at_300_K_per_cm3": 1.8e+21, "valence_top_at": "near k = (0.46, −0.23, 0.33)", "distance_to_the_next_valence_band_eV": 0.0}, "structure": {"cell": {"a": 5.261, "c": 9.054}, "sites": [["Sc", "2c", "1/3", "2/3", 0.25], ["In", "2b", 0, 0, 0], ["Te", "2d", "2/3", "1/3", 0.25], ["O", "12i", 0.0244, 0.363, 0.633]], "relaxed_in": "r²SCAN", "starting_structure": "a calculated one from the Alexandria database"}, "ground_state": {"method": "r²SCAN", "program": "dft", "energy_above_hull_meV_per_atom": 72, "magnetic_order": "none"}, "run_times": {"this_property": ["r²SCAN single point with band energies, 2 runs (18 atoms, 48 k-points): 7 s (bands at 1 k-point) and 15 s (bands at 40 k-points) on 4 vCPUs (AMD EPYC).", "r²SCAN single point with band energies, 4 runs (18 atoms, 48 k-points): from 14 s (bands at 259 k-points) to 20 s (bands at 320 k-points) on 16 vCPUs (AMD EPYC), summing to 65 s.", "BoltzTraP2, band interpolation and Boltzmann transport (18 atoms, 6 bands, 522 irreducible k-points): 7 s on 4 vCPUs (AMD EPYC).", "Together these used 19 vCPU-minutes."]}}